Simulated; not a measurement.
{"formula": "CoPtCl6", "space_group": "C2/c", "property": "magnetic ground state among collinear orders", "method": {"name": "r²SCAN+U+rVV10 (U = 2.3 eV on Co)", "program": "dft", "known_error": "On oxides and halides with a U in our tests, it told rightly whether a magnet has a net moment or is an antiferromagnet in 158 of 184, missed measured ordered moments by 0.3 μB on average, and gave an order to 10 of 11 that really have none. Its competing phases and elements may have used any of our builds. Put on one zero, their energies agreed within 0.13 meV per atom in nine of ten, but about one magnetic run in fifty ended in another state."}, "notes": ["The moments are spins alone, and a site's is that within a sphere whose radius is about 0.4 of its atom's shortest bond.", "A label such as Cl3 counts that element's sites, in the structure's order.", "The values with spin–orbit coupling rest on a further run, with no atom moved and the spins started along c. All the others leave it out.", "The crystal's structure is within 0.1 Å of space group P-31c.", "In our tests on five chlorides and bromides, the gap in r²SCAN with a U was up to 1.5 eV too narrow.", "With a U, an order of the d orbitals can distort a crystal far more than it really does."], "caution": "Some of these results are doubtful; see the notes after them.", "structure": {"cell": {"a": 6.042, "b": 10.537, "c": 11.353, "beta": 90.42}, "sites": [["Co", "4e", 0, 0.0004, 0.25], ["Pt", "4e", 0, 0.3333, 0.25], ["Cl", "8f", 0.1473, 0.1738, 0.3691], ["Cl", "8f", 0.1654, 0.4881, 0.3686], ["Cl", "8f", 0.1856, 0.1617, 0.8679]], "relaxed_in": "r²SCAN+U+rVV10 (U = 2.3 eV on Co)", "starting_structure": "a guess, made by putting other elements into another crystal's structure, and relaxing or resizing it with learned potentials"}, "values": {"magnetic_order": "antiferromagnetic", "kind_of_order_is_decided_in_this_method": true, "net_moment_μB_per_formula_unit": 0.0, "site_moments_μB": {"Co": [2.67, -2.67], "Cl3": [0.04, -0.04], "Cl2": [0.04, -0.04], "Cl1": [0.04, -0.04]}, "with_spin_orbit": {"sizes_of_spin_moments_μB": {"Co": 2.67}}, "without_it_on_the_same_k_points": {"sizes_of_spin_moments_μB": {"Co": 2.67}}, "list_of_orders": [{"order": "the ground state's order (spins opposed in all of the Co–Co pairs at 5.68 Å, none at 6.04 Å and none at 6.07 Å)", "energy_meV_per_magnetic_atom": -0.8}, {"order": "spins opposed in none of the Co–Co pairs at 5.68 Å, none at 6.04 Å and all at 6.07 Å", "energy_meV_per_magnetic_atom": -0.7}, {"order": "spins opposed in none of the Co–Co pairs at 5.68 Å, all at 6.04 Å and half at 6.07 Å", "energy_meV_per_magnetic_atom": -0.7}, {"order": "spins opposed in half of the Co–Co pairs at 5.68 Å, all at 6.04 Å and half at 6.07 Å", "energy_meV_per_magnetic_atom": -0.6}, {"order": "parallel spins", "energy_meV_per_magnetic_atom": 0}]}, "ground_state": {"method": "r²SCAN+U+rVV10", "program": "dft", "energy_above_hull_meV_per_atom": 0}, "notes_on_the_results": {"notes": ["By their coarse meshes of k-points, the list's energies can be several meV off.", "The lowest orders that were compared lie within 1 meV per magnetic atom of each other, so in this method the crystal would order only below about 10 K, if at all, unless other pairs of spins couple more strongly.", "The crystal's relaxation began in space group P-31c with 16 atoms in the primitive cell, and didn't keep that symmetry.", "Spins are opposed in all of the Co–Co pairs at 5.68 Å and in none at 6.04 Å. The spins form alternating (001) layers, 5.7 Å apart.", "This is the lowest state found from 15 collinear starts. The list's distances and energies, per Co, are from rougher runs with fewer k-points, on the structure relaxed from parallel spins. With the full k-points, and relaxed only where that promised a gain, this state lies 0.8 meV per Co below parallel spins. Relaxing this order promised next to no gain, so its structure is the one to which the parallel start relaxed. The list leaves out further states, from −0.6 up.", "The electrons with a U may settle in several states, and this is the lowest that a search found in this cell. The orbitals with a U have less symmetry than the starting structure, and the atoms were free to follow. A run that starts from free atoms' orbitals, with high parallel spins, ends instead in a metal. That lies 112 meV per atom above the lowest state that a search of the orbitals finds, with both on a starting guess that a learned potential had relaxed and DFT hadn't."]}}